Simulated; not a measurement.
{"formula": "Cu4ZrSe4", "space_group": "I-42m", "property": "Raman spectrum", "method": {"name": "harmonic modes at Γ, from force constants, Born charges and Raman tensors by perturbation theory in r²SCAN, with Placzek's formula for a powder's areas at 532 nm and 300 K, off resonance", "program": "The DFT code, with our own scripts for the modes, their symmetries and their areas", "known_error": "In our tests on 40 insulators, half of 110 measured Raman lines were met within 1.4%, and nine in ten within 7%; the line of largest area was the one that is measured strongest in 8 of 10 crystals (whose spectra we took from memory), and no efficiency was set against a measured one."}, "notes": ["Strongest means of largest area. Widths aren't calculated, and a narrow line may stand taller.", "Only a few kinds of bond are examined in naming a mode's motion, so it may also stretch others.", "Copper's filled 3d levels lie too high in r²SCAN, which often makes the gap far too narrow, so the electrons' response may be several times too large.", "Stability away from Γ wasn't calculated.", "The remaining notes are on the crystal's structure and ground state.", "r²SCAN puts Cu's and Ag's filled d levels too high, so such a compound's gap is typically 0.6 to 1.1 eV too narrow, and can close."], "caution": "Some of these results are doubtful; see the notes after them.", "structure": {"cell": {"a": 5.722, "c": 11.45}, "sites": [["Cu", "4c", 0, 0.5, 0], ["Cu", "4e", 0, 0, 0.2463], ["Zr", "2a", 0, 0, 0], ["Se", "8i", 0.2439, 0.2439, 0.3722]], "relaxed_in": "r²SCAN", "starting_structure": "a calculated one from the Alexandria database"}, "values": {"lines_allowed_by_symmetry": 15, "strongest_line_cm-1": 251, "strongest_line_percent_of_area": 43, "strongest_line_efficiency_1e-9_per_cm_per_sr": 5600, "total_efficiency_1e-9_per_cm_per_sr": 13000, "lines": [{"frequency_cm-1": 65, "symmetry": "E", "area_percent_of_strongest": 1, "kinetic_energy_and_motion": "Cu 64%, Se 35%"}, {"frequency_cm-1": 103, "symmetry": "E", "area_percent_of_strongest": 23, "kinetic_energy_and_motion": "Cu 83%, Se 16%"}, {"frequency_cm-1": 106, "symmetry": "B2", "area_percent_of_strongest": 2, "kinetic_energy_and_motion": "Cu 65%, Zr 21%"}, {"frequency_cm-1": 110, "symmetry": "E", "area_percent_of_strongest": 16, "kinetic_energy_and_motion": "Cu 73%, Zr 21%"}, {"frequency_cm-1": 114, "symmetry": "A1", "area_percent_of_strongest": 5, "kinetic_energy_and_motion": "Cu 68%, Se 32%"}, {"frequency_cm-1": 140, "symmetry": "B1", "area_percent_of_strongest": 9, "kinetic_energy_and_motion": "Se 100%"}, {"frequency_cm-1": 142, "symmetry": "E", "area_percent_of_strongest": 8, "kinetic_energy_and_motion": "Se 60%, Cu 27%"}, {"frequency_cm-1": 149, "symmetry": "B2", "area_percent_of_strongest": 2, "kinetic_energy_and_motion": "Se 65%, Cu 33%; stretches Cu–Se"}, {"frequency_cm-1": 153, "symmetry": "E", "area_percent_of_strongest": 4, "kinetic_energy_and_motion": "Se 63%, Cu 37%; stretches Cu–Se"}, {"frequency_cm-1": 159, "symmetry": "E", "area_percent_of_strongest": 28, "kinetic_energy_and_motion": "Cu 70%, Se 24%; stretches Cu–Se"}, {"frequency_cm-1": 159, "symmetry": "A1", "area_percent_of_strongest": 9, "kinetic_energy_and_motion": "Se 74%, Cu 26%; stretches Cu–Se"}, {"frequency_cm-1": 163, "symmetry": "B2", "area_percent_of_strongest": 18, "kinetic_energy_and_motion": "Cu 61%, Se 24%, Zr 16%; stretches Cu–Se"}, {"frequency_cm-1": 251, "symmetry": "A1", "area_percent_of_strongest": 100, "kinetic_energy_and_motion": "Se 94%; stretches Cu–Se"}, {"frequency_cm-1": 297, "symmetry": "E", "area_percent_of_strongest": 5, "kinetic_energy_and_motion": "Se 48%, Zr 47%; stretches Zr–Se"}, {"frequency_cm-1": 298, "symmetry": "B2", "area_percent_of_strongest": 2, "kinetic_energy_and_motion": "Se 49%, Zr 48%; stretches Zr–Se"}], "optical_modes_by_where_symmetry_allows_them": {"Raman": "3A1 + B1", "Raman and infrared": "4B2 + 7E", "neither Raman nor infrared": "2A2"}, "mean_electronic_permittivity": 8.63}, "ground_state": {"method": "r²SCAN", "program": "dft", "energy_above_hull_meV_per_atom": 53, "magnetic_order": "none"}, "notes_on_the_results": {"notes": ["In the vibration at 251 cm⁻¹, with the largest move of an atom taken as 0.1 Å, the first-order changes of length include −0.06 to +0.12 Å for Cu–Se (2.44 to 2.50 Å long, and changing most at 2.44) and −0.10 Å for Zr–Se (2.54 Å long).", "For the three strongest lines, the sites with at least 15% of the kinetic energy are: Se (94%) in the A1 line at 251 cm⁻¹; Cu1 (61%) and Se (24%) in the E line at 159 cm⁻¹; Cu2 (73%) and Se (16%) in the E line at 103 cm⁻¹. An element's sites are numbered in the structure's order.", "With a least direct gap of only 1.64 eV in r²SCAN, the Raman strengths are rough, and in our test a gap of 1.2 eV gave ZnO the wrong strongest line. They grow fast as a gap narrows, so any error in the gap shows in them, and a laser of 2.33 eV that is near the real gap, or above it, gives other strengths, by resonance.", "Polar modes are given at their transverse frequencies, with only the Raman area that is scattered within about 15 cm⁻¹ of those. Their longitudinal and oblique waves scatter at other frequencies, up to 305 cm⁻¹, and are left out of the lines, the total and the shares."]}, "run_times": {"this_property": ["r²SCAN DFPT Γ-point phonons, permittivity and Born charges with their ground state (9 atoms, 75 k-points, further k-points of its own for the field's response): 43 s on 16 vCPUs (Intel Xeon).", "r²SCAN DFPT Raman tensors and χ⁽²⁾ with their ground state (9 atoms, 4×4×4 k-mesh, 7×7×7 k-mesh for the density and further k-points of its own for the field's response): 1.9 min on 16 vCPUs (Intel Xeon).", "Together these used 42 vCPU-minutes."]}}